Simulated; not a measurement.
{"material": "amorphous Al₈₇La₁₃ oxide", "nominal_atomic_percent": {"Al": 34.8, "La": 5.2, "O": 60.0}, "how_its_cells_were_made": "The learned potential PET-MAD-S 1.6 cooled 6 melts of about 100 atoms (starting temperature 3200 to 3600 K) at 70 to 78 K/ps, with its pressure corrected to DFT's, to 45% of their starting temperature, and then to 300 K in a few ps. VASP, in r²SCAN+rVV10 without spin, then relaxed each glass's atoms and volume at 0 K. Springs kept the hot anions from pairing. So fast a quench leaves more disorder than a real glass has, and the composition may really crystallise or unmix.", "cell": "Number 4 of 6. One cell's values scatter about the glass's.", "atoms_in_the_cell": {"Al": 34, "La": 6, "O": 60}, "structure": {"method": "A learned potential's quench, last relaxed in r²SCAN+rVV10 by our DFT code.", "cubic_cell_side_angstrom": 10.493, "positions_angstrom": {"Al": [[3.98, 1.88, 2.42], [0.83, 3.38, 10.17], [5.58, 1.54, 9.54], [4.96, 7.79, 1.93], [5.42, 4.19, 7.77], [9.0, 9.21, 2.98], [8.58, 9.41, 6.08], [5.59, 4.77, 1.89], [3.78, 3.93, 10.33], [9.09, 6.7, 8.69], [7.01, 5.18, 4.11], [1.55, 4.05, 2.31], [2.9, 2.6, 7.75], [10.08, 1.05, 1.18], [0.42, 9.78, 9.13], [3.73, 0.69, 5.39], [10.25, 7.22, 5.37], [0.9, 10.04, 6.11], [4.51, 3.62, 4.79], [9.15, 4.5, 6.26], [7.01, 6.78, 6.99], [5.72, 6.74, 9.52], [3.1, 8.5, 10.14], [6.4, 10.47, 3.61], [2.66, 7.68, 6.31], [0.2, 2.17, 7.72], [3.2, 6.1, 3.63], [1.8, 5.92, 8.73], [4.84, 9.15, 7.77], [6.06, 8.29, 4.91], [2.46, 1.12, 0.13], [1.47, 4.26, 5.34], [7.71, 6.88, 1.25], [7.07, 1.58, 1.7]], "La": [[1.94, 9.34, 3.06], [0.31, 6.62, 0.87], [7.79, 9.57, 9.76], [6.65, 1.46, 6.57], [9.46, 2.02, 4.12], [8.09, 3.71, 10.25]], "O": [[1.98, 7.26, 9.85], [4.56, 8.11, 9.21], [10.18, 7.97, 3.77], [3.32, 3.53, 1.77], [5.6, 8.69, 3.25], [8.05, 10.31, 7.45], [7.29, 1.44, 4.4], [2.08, 9.96, 9.92], [3.93, 1.55, 6.87], [8.35, 4.31, 4.72], [3.13, 4.74, 4.82], [5.58, 3.67, 6.14], [5.11, 5.2, 0.07], [2.56, 6.21, 7.22], [9.45, 2.76, 6.54], [0.97, 8.27, 6.16], [3.3, 9.16, 6.99], [7.72, 10.38, 2.31], [5.62, 4.2, 3.61], [5.51, 0.09, 8.56], [6.59, 6.54, 5.15], [9.96, 2.91, 9.15], [3.09, 7.56, 4.58], [7.19, 5.69, 2.39], [9.87, 10.36, 5.31], [7.0, 1.17, 10.47], [1.05, 2.02, 0.88], [6.39, 3.27, 1.3], [5.7, 5.86, 7.95], [1.84, 2.09, 9.06], [0.08, 5.72, 8.87], [7.35, 7.45, 8.73], [8.84, 7.67, 6.4], [8.85, 8.11, 1.55], [4.08, 2.02, 10.34], [0.19, 4.32, 1.12], [8.28, 5.43, 7.47], [9.86, 0.18, 10.21], [0.98, 3.4, 3.86], [2.15, 4.61, 10.0], [3.46, 8.44, 1.35], [3.89, 3.84, 8.47], [0.14, 5.46, 5.67], [10.36, 10.42, 2.53], [3.85, 2.09, 4.21], [5.25, 10.33, 5.1], [1.53, 3.13, 6.74], [0.55, 0.34, 7.65], [6.2, 7.58, 0.65], [8.82, 2.19, 1.68], [5.52, 1.05, 2.42], [5.96, 8.31, 6.69], [6.34, 2.91, 8.63], [4.55, 6.19, 2.52], [9.91, 8.32, 9.09], [7.63, 9.19, 4.57], [8.54, 6.03, 10.44], [2.89, 0.63, 1.84], [2.12, 0.12, 4.99], [1.79, 5.8, 2.64]]}}, "density": {"method": "The volume that VASP's r²SCAN+rVV10 gave after the learned potential's quench.", "known_error": "It was 4% from the measured density (root mean square) in 45 oxide glasses and dense films.", "g_per_cm3": 3.9}, "thermal_conductivity": {"method": "Calculated by the harmonic theory of Allen and Feldman, in r²SCAN+rVV10 without spin, by our plane-wave PAW DFT code. That relaxed the cell's atoms again at its volume, to 0.003 eV/Å, and found its force constants by perturbation theory, at 500 eV and Γ. They were interpolated to 4×4×4 wavevectors, with the long-ranged forces of the Born charges. A mode's diffusivity sums its couplings to the others by the heat flux, and we gave that sum's delta function a Gaussian's standard deviation of 1.4 meV, which is four spacings of the lower half of the modes. The modes have Bose–Einstein statistics, and the structure is frozen at every temperature. Anharmonicity, the long free paths of sound waves, any electrons' heat and a film's interfaces are left out.", "known_error": "It usually reads low, and it failed its check on films. For about 55 bulk oxide glasses at room temperature, it gave a median 0.8 of the measured value, and 0.65 to 1.1 for eight in ten. About a quarter of those were measured as diffusivities, which we multiplied by our own heat capacities. For 19 oxide and nitride films the median was 0.8 too, but that range was 0.5 to 1.6, and it predicted the changes between one laboratory's films no better than assuming none. In–Zn and In–Ga–Zn oxides read 0.45 to 0.75, and no oxide of Hf or Zr could be checked. Other temperatures are nearly unchecked, and the cold values can be much lower still, as Si₃N₄'s was at 100 K.", "at_300_k_w_per_m_k": 1.23, "along_x_y_and_z_at_300_k_w_per_m_k": [1.15, 1.22, 1.3], "by_temperature_w_per_m_k": {"100 K": 0.471, "150 K": 0.746, "200 K": 0.958, "250 K": 1.11, "300 K": 1.23, "400 K": 1.37, "500 K": 1.45, "600 K": 1.5}}, "dielectric_response": {"method": "Perturbation theory in r²SCAN+rVV10 by our DFT code, on a shifted 2×2×2 mesh, with the ions' part from the harmonic modes at Γ. One soft mode can dominate that part in a cell.", "known_error": "These weren't themselves checked against measurements. In 356 oxide cells both constants were a median 2% above those of a method in VASP, whose static constant erred by about 25% against measured oxides. That one was 1.6 to 1.8 times too high for five of nine films with much La or Zr, and only 0.4 to 0.6 of the four highest measured constants, those of Nb₂O₅, SrTa₂O₆, LaLuO₃ and a bismuth borate.", "electronic_dielectric_constant": 3.11, "static_dielectric_constant": 11.2, "mean_born_charges_e": {"Al": 2.77, "La": 3.94, "O": -1.97}}, "run_times": ["r²SCAN+rVV10 relaxation, perturbation theory with a field and Allen–Feldman sums in our DFT code (100 atoms): 333 s on 16 vCPUs (AMD EPYC)."]}